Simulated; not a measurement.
{"formula": "SrN", "space_group": "C2/m", "property": "Bader charges", "method": {"name": "r²SCAN, with Bader's analysis of the density", "program": "our DFT code", "known_error": "In our tests on over 100 crystals, our DFT code's and VASP's mean charges of an element differed by 0.01 e in the median, and by about 0.3 e at most, in perchlorates, where our DFT code's match a calculation with all the electrons."}, "notes": ["Sites are numbered by element in the order of the structure's list, and are given only where an element's atoms differ by 0.05 e or more.", "A Bader charge is not an oxidation state: in a salt it's usually smaller, and in an alloy it also counts how the atoms share the space.", "Our own script averages the atoms' charges, and gives any maximum of the density on a bond between two like atoms of a non-metal or metalloid to those atoms.", "The remaining notes are on the crystal's structure and ground state.", "r²SCAN can choose the wrong magnetic order, or give one to a crystal that really has none."], "caution": "The crystal's structure or ground state is in some doubt; see the notes after the results.", "values": {"mean_charges_e": {"Sr": 1.36, "N": -1.36}, "charges_of_unlike_sites_e": {"Sr1": 1.41, "Sr2": 1.32, "N1": -1.96, "N2": -0.77}, "mean_basin_volumes_Å3": {"Sr": 22.1, "N": 20.6}}, "structure": {"cell": {"a": 13.495, "b": 3.79, "c": 6.704, "beta": 94.39}, "sites": [["Sr", "4i", 0.144, 0, 0.4114], ["Sr", "4i", 0.3459, 0, 0.1121], ["N", "4i", 0.2545, 0, 0.7515], ["N", "4i", 0.4781, 0, 0.4156]], "relaxed_in": "r²SCAN", "starting_structure": "a measured one from the Crystallography Open Database"}, "ground_state": {"method": "r²SCAN", "program": "our DFT code", "energy_above_hull_meV_per_atom": 0, "magnetic_order": "antiferromagnetic"}, "notes_on_the_results": {"notes": ["The remaining notes are on the crystal's structure and ground state.", "Where a spin is spread over several atoms, as here, the gap in r²SCAN was typically about half of HSE06's in our tests."]}, "run_times": {"this_property": ["Our DFT code, r²SCAN single point with Bader charges (16 atoms, 120 k-points, spin-polarised): 19 s on 16 vCPUs (AMD EPYC)."]}}